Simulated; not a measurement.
{"formula": "La3NiAl3Si2", "space_group": "P-62m", "property": "electric field gradients and quadrupole couplings", "method": {"name": "r²SCAN", "program": "our DFT code", "known_error": "In our tests on 74 crystals, none a known magnet or with a U, 83 quadrupole couplings lay typically 10% from the measured ones, but small ones can be far off, and in four salts with nearly degenerate d orbitals Fe's Mössbauer splittings were mostly 1.6 to 3 times too large."}, "notes": ["The gradients are for atoms at rest. Vzz is the tensor's principal value of largest size. A coupling is the size of eQVzz/h, for the isotope's tabulated quadrupole moment Q (Stone, IAEA, INDC(NDS)-0833, 2021).", "The gradient at Ni is less sure than the known error says. In our repeats of gradients over 0.3 × 10²¹ V/m² that passed our other checks, our DFT code's and VASP's sizes differed by over a quarter at 17 of 48 sites of Ni and 12 of 44 of Ir, against 4% of all others.", "The gradients are those of the magnetic state, whose order, uneven filling of the orbitals or slight distortion can give a site a gradient or an asymmetry that the structure's symmetry forbids. Where it makes a site's atoms differ, the largest is given. An NQR line leaves out the hyperfine field of that order, which would split it."], "caution": "Some of these results are doubtful; see the notes after them.", "structure": {"cell": {"a": 7.18, "c": 4.386}, "sites": [["La", "3f", 0.4038, 0, 0], ["Ni", "1a", 0, 0, 0], ["Al", "3g", 0.7765, 0, 0.5], ["Si", "2d", "1/3", "2/3", 0.5]], "relaxed_in": "r²SCAN", "starting_structure": "a calculated one from the Alexandria database"}, "values": {"sites": {"La": {"Vzz_1e21_V_per_m2": 5.74, "asymmetry": 0.47, "isotope": "139La", "quadrupole_coupling_size_MHz": 28.6, "highest_NQR_line_MHz": 5.98}, "Ni": {"Vzz_1e21_V_per_m2": 3.24, "asymmetry": 0.11, "isotope": "61Ni", "quadrupole_coupling_size_MHz": 12.7, "highest_NQR_line_MHz": 6.36}, "Al": {"Vzz_1e21_V_per_m2": -1.52, "asymmetry": 0.48, "Vzz_axis": "along c", "isotope": "27Al", "quadrupole_coupling_size_MHz": 5.39, "highest_NQR_line_MHz": 1.55}, "Si": {"Vzz_1e21_V_per_m2": -5.28, "asymmetry": 0.0}}}, "ground_state": {"method": "r²SCAN", "program": "our DFT code", "energy_above_hull_meV_per_atom": 85, "magnetic_order": "antiferromagnetic", "kind_of_order_is_decided_in_this_method": false}, "notes_on_the_results": {"notes": ["By Löwdin's projections, Al's p orbital along the axis of Vzz holds 0.85 electrons, and the two across it 0.68 each on average. These counts move charge from anions to cations, so they compare only between sites with like neighbours, and to about 0.03 electron. In our tests an imbalance of under 0.2 electron followed the gradient poorly.", "At La, Ni and Si, a coarser mesh of k-points may change the gradient by up to a quarter, or by 0.04 × 10²¹ V/m² where it is small.", "The remaining notes are on the crystal's structure and ground state.", "The magnetic order is undecided, since the lowest states are too close to rank with confidence. Only some starts reach its moments, and DFT often gives such a metal moments that the real one lacks, so this one's may not be real."]}, "run_times": {"this_property": ["Our DFT code, r²SCAN single point with electric field gradients, 2 runs (18 atoms, spin-polarised): 56 s (240 k-points) and 1.7 min (504 k-points) on 16 vCPUs (AMD EPYC).", "Our DFT code, r²SCAN single point (18 atoms, 264 k-points, spin-polarised): 91 s on 16 vCPUs (AMD EPYC).", "Together these used 66 vCPU-minutes."]}}